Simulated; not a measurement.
{"formula": "C34H26F2N10O4Pd", "space_group": "P-1", "property": "relaxed structure and formation energy", "method": {"name": "r²SCAN+rVV10", "program": "dft", "known_error": "On molecular and organic crystals with hydrogen in our tests, none with a Hubbard U, it put 14 formation energies 0.1 eV per atom below their measured enthalpies, and made volumes 5% too small, on average. Its competing phases and elements may have used any of our builds. Put on one zero, their energies agreed within 0.13 meV per atom in nine of ten, but about one magnetic run in fifty ended in another state."}, "notes": ["The hull is built from a list of measured and predicted phases of these elements, in the same method. Most of those were relaxed by a learned potential and then loosely by DFT, which in a few left the potential's cell as it was.", "In our tests the cohesive energies of 22 transition metals missed by 0.4 eV per atom on average, and a compound carries its elements' errors in proportion.", "The formation energy leaves out zero-point energy, which matters with so much hydrogen.", "The cohesive energy is relative to free atoms, and not to free molecules.", "An organic compound can lie far above the hull and still keep, since its bonds change only over high barriers.", "The groups are judged by their atoms' distances, and leave out bonds to metals.", "A label such as C1 counts that element's sites, in the structure's order.", "Our list of phases has no other structure of this formula, so none was compared."], "caution": "Some of these results are doubtful; see the notes after them.", "structure": {"cell": {"a": 8.669, "b": 9.611, "c": 10.413, "alpha": 108.02, "beta": 92.27, "gamma": 109.44}, "sites": [["Pd", "1a", 0, 0, 0], ["C", "2i", 0.0894, 0.062, 0.2956], ["C", "2i", 0.1153, 0.5662, 0.6784], ["C", "2i", 0.1581, 0.8607, 0.1533], ["C", "2i", 0.1384, 0.4495, 0.5734], ["C", "2i", 0.1612, 0.0499, 0.4108], ["C", "2i", 0.2322, 0.8423, 0.264], ["C", "2i", 0.2214, 0.7237, 0.7207], ["C", "2i", 0.2348, 0.9389, 0.3952], ["C", "2i", 0.2735, 0.4891, 0.5068], ["C", "2i", 0.2894, 0.3227, 0.1156], ["C", "2i", 0.3496, 0.2147, 0.0282], ["C", "2i", 0.357, 0.7609, 0.6516], ["C", "2i", 0.3825, 0.645, 0.5463], ["C", "2i", 0.3933, 0.4744, 0.1854], ["C", "2i", 0.3775, 0.5839, 0.9154], ["C", "2i", 0.4403, 0.4785, 0.8307], ["C", "2i", 0.4814, 0.7362, 0.9853], ["O", "2i", 0.1851, 0.2797, 0.7694], ["O", "2i", 0.396, 0.225, 0.6951], ["N", "2i", 0.0891, 0.9697, 0.169], ["N", "2i", 0.1784, 0.8293, 0.8238], ["N", "2i", 0.2372, 0.0656, 0.9606], ["N", "2i", 0.2903, 0.9667, 0.8737], ["N", "2i", 0.3342, 0.3188, 0.7613], ["H", "2i", 0.0302, 0.1463, 0.3013], ["H", "2i", 0.05, 0.3305, 0.5462], ["H", "2i", 0.1527, 0.7892, 0.0485], ["H", "2i", 0.1597, 0.1262, 0.5116], ["H", "2i", 0.1592, 0.2854, 0.1262], ["H", "2i", 0.2892, 0.755, 0.2468], ["H", "2i", 0.2932, 0.9287, 0.4841], ["H", "2i", 0.2478, 0.5432, 0.9257], ["H", "2i", 0.2932, 0.3996, 0.4231], ["H", "2i", 0.3473, 0.5568, 0.2524], ["H", "2i", 0.4401, 0.8823, 0.6821], ["H", "2i", 0.436, 0.82, 0.0513], ["H", "2i", 0.4864, 0.6765, 0.4929], ["F", "2i", 0.0147, 0.4733, 0.2558]], "relaxed_in": "r²SCAN+rVV10", "before_relaxation": {"source": "a measured one from the Crystallography Open Database", "space_group": "P-1", "cell": {"a": 8.941, "b": 9.732, "c": 10.945, "alpha": 110.06, "beta": 93.44, "gamma": 109.01}, "sites": [["Pd", "1a", 0, 0, 0], ["C", "2i", 0.0961, 0.0402, 0.2772], ["C", "2i", 0.1233, 0.5758, 0.6765], ["C", "2i", 0.14, 0.8368, 0.1252], ["C", "2i", 0.1531, 0.4628, 0.578], ["C", "2i", 0.1621, 0.0153, 0.3802], ["C", "2i", 0.2076, 0.8069, 0.2253], ["C", "2i", 0.2191, 0.7332, 0.7225], ["C", "2i", 0.2202, 0.8998, 0.3545], ["C", "2i", 0.2826, 0.5064, 0.5205], ["C", "2i", 0.2877, 0.331, 0.1252], ["C", "2i", 0.341, 0.224, 0.0368], ["C", "2i", 0.3495, 0.7761, 0.6631], ["C", "2i", 0.3818, 0.6632, 0.5634], ["C", "2i", 0.3905, 0.4829, 0.1959], ["C", "2i", 0.3959, 0.5743, 0.9054], ["C", "2i", 0.4519, 0.4701, 0.8208], ["C", "2i", 0.4978, 0.7269, 0.9768], ["O", "2i", 0.2026, 0.2687, 0.7605], ["O", "2i", 0.3996, 0.2147, 0.6764], ["N", "2i", 0.086, 0.9525, 0.1515], ["N", "2i", 0.1707, 0.8375, 0.8225], ["N", "2i", 0.2269, 0.0717, 0.9663], ["N", "2i", 0.2805, 0.9754, 0.8787], ["N", "2i", 0.3443, 0.3068, 0.7474], ["H", "2i", 0.0571, 0.1213, 0.2962], ["H", "2i", 0.0864, 0.3575, 0.5503], ["H", "2i", 0.1325, 0.7739, 0.0374], ["H", "2i", 0.1666, 0.0782, 0.4673], ["H", "2i", 0.1813, 0.299, 0.1364], ["H", "2i", 0.2444, 0.7241, 0.205], ["H", "2i", 0.268, 0.8831, 0.4232], ["H", "2i", 0.2887, 0.5415, 0.9144], ["H", "2i", 0.304, 0.4307, 0.4526], ["H", "2i", 0.3541, 0.5539, 0.2547], ["H", "2i", 0.4156, 0.8816, 0.6905], ["H", "2i", 0.4597, 0.7976, 0.034], ["H", "2i", 0.4707, 0.6926, 0.525], ["F", "2i", 0.0045, 0.4695, 0.267]]}}, "values": {"formation_energy_eV_per_atom": -0.023, "energy_above_hull_meV_per_atom": 377, "cohesive_energy_eV_per_atom": 5.07, "band_gap_eV": 1.49, "gap_is_direct": true, "least_direct_gap_eV": 1.49, "density_g_per_cm3": 1.69, "volume_Å3_per_atom": 9.98, "magnetic_order": "none", "covalent_groups_of_non_metals_per_formula_unit": {"C5H5N": 2, "C12H8FN4O2": 2}, "dimensions_of_bonding": 0, "is_polar": false, "nearest_neighbours_Å": {"C–H": 1.08, "O–N": 1.23, "N–N": 1.28, "C–N": 1.34, "C–F": 1.35, "Pd–N": 2.03}, "neighbours": {"Pd": "4 N (2 at 2.03 and 2 at 2.04 Å) [PdN₄ square]", "C1 and C3": "1 H at 1.08 Å, 1 N at 1.34 Å and 1 C at 1.38 Å (N–C–C 122°)", "C2": "1 F at 1.35 Å and 2 C at 1.38 and 1.40 Å", "C4, C5, C6, C8, C9, C10, C12, C13, C14, C15 and C17": "1 H at 1.08 to 1.09 Å and 2 C at 1.37 to 1.41 Å (C–C–C 119 to 121°)", "C7, C11 and C16": "1 N at 1.38 to 1.43 Å and 2 C at 1.39 to 1.41 Å", "O1 and O2": "1 N at 1.23 to 1.24 Å", "N1": "2 C at 1.34 Å (119° apart) and 1 Pd at 2.03 Å", "N2": "1 N at 1.28 Å and 1 C at 1.39 Å (N–N–C 115°)", "N3": "1 N at 1.31 Å, 1 C at 1.38 Å (N–N–C 117°) and 1 Pd at 2.04 Å", "N4": "2 N at 1.28 and 1.31 Å (112° apart)", "N5": "2 O at 1.23 and 1.24 Å (123° apart) and 1 C at 1.43 Å", "H1, H2, H3, H4, H5, H6, H7, H8, H9, H10, H11, H12 and H13": "1 C at 1.08 to 1.09 Å", "F": "1 C at 1.35 Å"}, "lowest_mixture_of_other_formulas": [{"formula": "C", "share_of_atoms": 0.396}, {"formula": "NH4CH2O2N", "space_group": "Ibam", "share_of_atoms": 0.286, "formation_energy_eV_per_atom": -0.731, "structure_is_from": "the Materials Project"}, {"formula": "NH4F·NH3", "space_group": "Pca2_1", "share_of_atoms": 0.13, "formation_energy_eV_per_atom": -0.725, "structure_is_from": "the Materials Project"}, {"formula": "C3H6N6", "space_group": "P2_1/c", "share_of_atoms": 0.097, "formation_energy_eV_per_atom": -0.23}, {"formula": "NH4F", "space_group": "P-43m", "share_of_atoms": 0.078, "formation_energy_eV_per_atom": -0.962, "structure_is_from": "our own calculations"}, {"formula": "Pd", "share_of_atoms": 0.013}], "energy_above_that_mixture_meV_per_atom": 377}, "measured": ["Measured at an unlisted temperature: a = 8.941 Å, b = 9.732 Å, c = 10.945 Å, α = 110.06°, β = 93.44° and γ = 109.01° (Acta Crystallographica C, 2002; COD 2012698). The relaxed volume is 7.4% smaller. In the measured cell, the relaxed fractional coordinates put the farthest atom 0.64 Å from its measured place."], "notes_on_the_results": {"notes": ["DFT reaches this structure both by itself and after a learned potential has taken the relaxation's first steps. No distortion of lower symmetry was looked for, except any that an order of spins or orbitals brings, so the crystal may be unstable against one.", "The crystal's relaxation moved far from the starting structure.", "Its volume ends 7% smaller than in the measured structure from which it began. The calculation leaves out thermal and zero-point expansion.", "The strongest bonds, judged by their lengths, form separate PdC₃₄O₄N₁₀H₂₆F₂ groups, and the shortest contact between those is H–H at 2.14 Å. Between atoms other than H it is O–N at 3.01 Å.", "The formation energy is relative to fcc Pd (ferromagnetic in r²SCAN+rVV10, unlike the real metal; the moments lower that metal by about 10 meV per Pd atom), graphite, O₂ molecules, N₂ molecules, H₂ molecules and F₂ molecules.", "The NH₄F in the mixture lies 11 meV per atom below a measured form, which is in space group P6_3mc (COD 2107259).", "No moments survive from a start with parallel spins.", "The band gap is direct, at Γ.", "In our tests on crystals of molecules, so narrow a gap in r²SCAN+rVV10 was typically 25 to 40% narrower than HSE06's."]}, "run_times": {"relaxation_and_ground_state": ["The learned potential PET-MAD, first guess at the structure, which DFT may not use (77 atoms): 84 s on 4 vCPUs (AMD EPYC).", "r²SCAN+rVV10 single point, 3 runs (77 atoms, spin-polarised): from 20 s (12 k-points) to 31 s (60 k-points) on 16 vCPUs, summing to 77 s.", "r²SCAN+rVV10 relaxation, 5 runs (77 atoms): from 12 s (8 k-points, 7 steps) to 43 s (60 k-points, 2 steps) on 16 vCPUs, summing to 2.2 min.", "r²SCAN+rVV10 single point with band energies, 2 runs (77 atoms, 18 k-points): 18 s (bands at 8 k-points) and 47 s (bands at 68 k-points) on 16 vCPUs (Intel Xeon).", "Together these used 78 vCPU-minutes."]}}